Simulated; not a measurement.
{"formula": "BiAl2Se4", "space_group": "P4/nnc", "property": "phonon spectrum", "method": {"name": "harmonic phonons by finite displacements in r²SCAN+rVV10", "program": "The DFT code for the forces and phonopy 4.13 for the interpolation, with our own scripts for the force constants and sums", "known_error": "In our tests of r²SCAN on insulators without moments, the highest optical frequency at Γ, without any longitudinal shift, was typically 1.3% from the measured one (91 crystals) and the entropy at 298 K 1.2% (62), with nine in ten within about 6 and 4%, but one soft polar mode was 30% too low."}, "notes": ["The force constants are from frozen waves at 6 distinct wavevectors, on a superlattice that is at least 15 Å across.", "The LO–TO splitting is from Born charges and ε∞ found by perturbation theory with r²SCAN.", "The sums over the modes are given whether or not the crystal survives to each temperature, and leave out anharmonicity and thermal expansion.", "An instability between the calculated wavevectors could be missed, as could a weak one to a uniform strain.", "The Debye temperature is that of a Debye spectrum with the same mean frequency, and can lie far from the usual one, which rests on the sound waves.", "The dispersion's lines are in the reciprocal axes of the conventional cell, and run from Γ up to the wave that doubles the primitive cell. A point with * is interpolated, which is least sure for the lowest branches, and can make a real mode imaginary. At ζ = 0 the longitudinal modes have their shift for that direction.", "The vibrations are calculated without spin–orbit coupling, which can shift them with such heavy atoms.", "The remaining notes are on the crystal's structure and ground state.", "Without spin–orbit coupling, the gap in r²SCAN+rVV10 of a compound of Pb, Bi or Po can be far wider than the real one, as it is in PbTe and Bi₂Te₃.", "With spin–orbit coupling a gap in r²SCAN+rVV10 is usually too narrow, so it needn't be nearer the real one than the gap without."], "caution": "The crystal's structure or ground state is in some doubt; see the notes after the results.", "structure": {"origin_choice": 2, "cell": {"a": 7.793, "c": 12.445}, "sites": [["Bi", "4e", 0.25, 0.25, 0.1235], ["Al", "4c", 0.25, 0.75, 0.75], ["Al", "4d", 0.25, 0.75, 0], ["Se", "16k", 0.0785, 0.5893, 0.1253]], "relaxed_in": "r²SCAN+rVV10", "starting_structure": "a calculated one from the Materials Project"}, "values": {"has_imaginary_modes": false, "highest_frequency_cm-1": 449, "optical_frequencies_at_gamma_cm-1": [34, 34, 44, 47, 47, 57, 57, 57, 57, 58, 64, 64, 76, 76, 79, 84, 84, 92, 92, 97, 97, 101, 101, 102, 109, 111, 113, 113, 113, 115, 121, 122, 123, 126, 126, 126, 126, 127, 127, 128, 131, 132, 136, 136, 136, 136, 137, 176, 177, 178, 186, 204, 205, 208, 210, 215, 216, 297, 297, 298, 298, 307, 307, 307, 307, 341, 342, 354, 354, 361, 361, 362, 362, 375, 375, 390, 393, 417, 422, 426, 449], "frequencies_at_zone_boundary_cm-1": {"Z": [24, 24, 24, 24, 40, 40, 51, 51, 51, 51, 59, 59, 59, 59, 78, 78, 82, 82, 82, 82, 85, 85, 96, 96, 96, 96, 104, 104, 104, 104, 114, 114, 116, 116, 121, 121, 126, 126, 130, 130, 130, 130, 133, 133, 134, 134, 134, 134, 148, 148, 161, 161, 195, 195, 197, 197, 212, 212, 214, 214, 298, 298, 298, 298, 307, 307, 307, 307, 355, 355, 355, 355, 358, 358, 371, 371, 371, 371, 399, 399, 417, 417, 440, 440], "X": [29, 29, 39, 39, 46, 46, 50, 50, 54, 54, 60, 60, 63, 63, 63, 63, 84, 84, 84, 84, 90, 90, 94, 94, 101, 101, 103, 103, 109, 109, 115, 115, 117, 117, 119, 119, 125, 125, 126, 126, 130, 130, 132, 132, 138, 138, 142, 142, 148, 148, 177, 177, 181, 181, 204, 204, 207, 207, 214, 214, 298, 298, 298, 298, 307, 307, 307, 307, 341, 341, 362, 362, 365, 365, 378, 378, 379, 379, 395, 395, 399, 399, 430, 430], "R": [29, 29, 36, 36, 49, 49, 52, 52, 54, 54, 61, 61, 63, 63, 73, 73, 82, 82, 83, 83, 87, 87, 94, 94, 98, 98, 102, 102, 103, 103, 107, 107, 118, 118, 119, 119, 123, 123, 130, 130, 133, 133, 137, 137, 142, 142, 147, 147, 155, 155, 155, 155, 195, 195, 196, 196, 210, 210, 212, 212, 298, 298, 298, 298, 307, 307, 307, 307, 355, 355, 357, 357, 364, 364, 368, 368, 379, 379, 388, 388, 415, 415, 425, 425], "M": [42, 42, 42, 42, 48, 48, 52, 52, 54, 54, 58, 58, 62, 62, 68, 68, 85, 85, 86, 86, 91, 91, 97, 97, 99, 99, 103, 103, 104, 104, 109, 109, 110, 110, 124, 124, 126, 126, 127, 127, 132, 132, 140, 140, 141, 141, 147, 147, 149, 149, 176, 176, 180, 180, 204, 204, 206, 206, 212, 212, 297, 297, 298, 298, 307, 307, 308, 308, 341, 341, 365, 365, 376, 376, 378, 378, 387, 387, 389, 389, 391, 391, 421, 421], "A": [43, 43, 44, 44, 48, 48, 54, 54, 56, 56, 57, 57, 66, 66, 75, 75, 77, 77, 82, 82, 84, 84, 95, 95, 99, 99, 103, 103, 103, 103, 106, 106, 110, 110, 123, 123, 124, 124, 128, 128, 141, 141, 143, 143, 145, 145, 150, 150, 154, 154, 154, 154, 194, 194, 195, 195, 210, 210, 211, 211, 298, 298, 299, 299, 306, 306, 307, 307, 358, 358, 358, 358, 365, 365, 373, 373, 385, 385, 387, 387, 412, 412, 412, 412]}, "dispersion_cm-1": {"(ζ, 0, 0)": {"ζ = 0": [0, 0, 0, 34, 34, 44, 47, 47, 57, 57, 57, 59, 59, 64, 64, 76, 76, 79, 84, 91, 92, 95, 97, 97, 101, 102, 105, 109, 111, 113, 113, 113, 115, 121, 122, 123, 126, 126, 126, 127, 127, 128, 131, 132, 135, 136, 136, 136, 137, 148, 176, 177, 178, 186, 203, 205, 208, 210, 215, 216, 297, 297, 298, 298, 307, 307, 307, 307, 341, 342, 354, 360, 361, 362, 362, 375, 375, 385, 390, 393, 417, 422, 426, 449], "ζ = 1/4*": [16, 20, 30, 35, 43, 44, 49, 51, 55, 56, 58, 59, 62, 63, 64, 71, 79, 79, 86, 88, 90, 93, 93, 98, 102, 103, 104, 107, 107, 111, 112, 116, 116, 118, 120, 120, 124, 124, 127, 128, 129, 130, 130, 131, 136, 138, 139, 143, 143, 146, 177, 177, 178, 185, 203, 205, 206, 209, 214, 215, 297, 297, 298, 298, 307, 307, 307, 307, 341, 342, 358, 362, 364, 365, 368, 375, 377, 383, 392, 392, 409, 413, 426, 441], "ζ = 1/2": [29, 29, 39, 39, 46, 46, 50, 50, 54, 54, 60, 60, 63, 63, 63, 63, 84, 84, 84, 84, 90, 90, 94, 94, 101, 101, 103, 103, 109, 109, 115, 115, 117, 117, 119, 119, 125, 125, 126, 126, 130, 130, 132, 132, 138, 138, 142, 142, 148, 148, 177, 177, 181, 181, 204, 204, 207, 207, 214, 214, 298, 298, 298, 298, 307, 307, 307, 307, 341, 341, 362, 362, 365, 365, 378, 378, 379, 379, 395, 395, 399, 399, 430, 430]}, "(ζ, ζ, 0)": {"ζ = 0": [0, 0, 0, 34, 34, 44, 47, 47, 57, 57, 57, 59, 59, 64, 64, 76, 76, 79, 84, 91, 92, 95, 97, 97, 101, 102, 105, 109, 111, 113, 113, 113, 115, 121, 122, 123, 126, 126, 126, 127, 127, 128, 131, 132, 135, 136, 136, 136, 137, 148, 176, 177, 178, 186, 203, 205, 208, 210, 215, 216, 297, 297, 298, 298, 307, 307, 307, 307, 341, 342, 354, 360, 361, 362, 362, 375, 375, 385, 390, 393, 417, 422, 426, 449], "ζ = 1/4*": [28, 28, 38, 42, 44, 44, 49, 53, 55, 56, 57, 59, 61, 62, 67, 69, 81, 82, 85, 88, 89, 93, 96, 97, 101, 102, 104, 105, 106, 110, 111, 112, 114, 115, 120, 123, 123, 125, 125, 128, 128, 130, 135, 137, 138, 143, 143, 143, 144, 145, 176, 178, 179, 183, 203, 205, 206, 208, 213, 214, 297, 298, 298, 298, 307, 307, 307, 308, 341, 342, 360, 367, 368, 369, 370, 372, 381, 386, 389, 391, 403, 406, 423, 435], "ζ = 1/2": [42, 42, 42, 42, 48, 48, 52, 52, 54, 54, 58, 58, 62, 62, 68, 68, 85, 85, 86, 86, 91, 91, 97, 97, 99, 99, 103, 103, 104, 104, 109, 109, 110, 110, 124, 124, 126, 126, 127, 127, 132, 132, 140, 140, 141, 141, 147, 147, 149, 149, 176, 176, 180, 180, 204, 204, 206, 206, 212, 212, 297, 297, 298, 298, 307, 307, 308, 308, 341, 341, 365, 365, 376, 376, 378, 378, 387, 387, 389, 389, 391, 391, 421, 421]}, "(0, 0, ζ)": {"ζ = 0": [0, 0, 0, 34, 34, 44, 47, 47, 57, 57, 57, 57, 59, 64, 64, 76, 76, 79, 84, 84, 92, 92, 97, 97, 101, 101, 102, 109, 111, 113, 113, 113, 115, 121, 122, 123, 126, 126, 126, 126, 127, 127, 128, 131, 132, 136, 136, 136, 136, 137, 176, 177, 178, 186, 203, 205, 208, 210, 215, 216, 297, 297, 298, 298, 307, 307, 307, 307, 342, 354, 354, 361, 361, 362, 362, 375, 375, 390, 392, 393, 417, 422, 426, 449], "ζ = 1/4*": [13, 13, 26, 32, 32, 44, 48, 48, 55, 55, 58, 58, 62, 62, 63, 78, 78, 80, 87, 87, 88, 88, 94, 99, 99, 100, 102, 102, 108, 108, 112, 113, 114, 119, 120, 124, 124, 126, 128, 128, 130, 130, 130, 134, 134, 134, 135, 136, 136, 147, 163, 172, 188, 189, 200, 204, 209, 212, 215, 215, 297, 297, 298, 298, 307, 307, 307, 307, 346, 354, 354, 357, 357, 366, 366, 374, 374, 374, 394, 406, 408, 424, 431, 447], "ζ = 1/2": [24, 24, 24, 24, 40, 40, 51, 51, 51, 51, 59, 59, 59, 59, 78, 78, 82, 82, 82, 82, 85, 85, 96, 96, 96, 96, 104, 104, 104, 104, 114, 114, 116, 116, 121, 121, 126, 126, 130, 130, 130, 130, 133, 133, 134, 134, 134, 134, 148, 148, 161, 161, 195, 195, 197, 197, 212, 212, 214, 214, 298, 298, 298, 298, 307, 307, 307, 307, 355, 355, 355, 355, 358, 358, 371, 371, 371, 371, 399, 399, 417, 417, 440, 440]}}, "density_of_states": {"bin_width_cm-1": 25, "percent_of_modes": [1, 7, 11, 12, 15, 14, 2, 4, 6, 0, 0, 5, 5, 2, 8, 5, 3, 1]}, "mean_frequency_cm-1": 181, "mean_frequency_by_element_cm-1": {"Bi": 74, "Al": 310, "Se": 143}, "debye_temperature_of_the_mean_frequency_K": 348, "widest_gap_cm-1": 81, "branch_groups": [{"branches": 60, "range_cm-1": [0, 216], "kinetic_energy_percent": {"Se": 73, "Bi": 20}}, {"branches": 4, "range_cm-1": [297, 299], "kinetic_energy_percent": {"Al": 81, "Se": 19}}, {"branches": 4, "range_cm-1": [306, 308], "kinetic_energy_percent": {"Al": 80, "Se": 20}}, {"branches": 16, "range_cm-1": [341, 449], "kinetic_energy_percent": {"Al": 83, "Se": 16}}], "zero_point_energy_meV_per_atom": 33.7, "vibrational_free_energy_meV_per_atom": {"50 K": 33, "100 K": 28, "200 K": 6, "298 K": -25, "600 K": -165, "1000 K": -408}, "vibrational_entropy_J_per_K_mol_atoms": {"50 K": 5.4, "100 K": 13.8, "200 K": 26.5, "298 K": 35.3, "600 K": 52.0, "1000 K": 64.6}, "isochoric_heat_capacity_J_per_K_mol_atoms": {"50 K": 8.8, "100 K": 15.4, "200 K": 21.0, "298 K": 22.9, "600 K": 24.4, "1000 K": 24.7}, "isochoric_specific_heat_at_298_K_J_per_g_K": 0.277, "mean_on_site_force_constant_N_per_m": {"Bi": 87, "Al": 172, "Se": 125}, "rms_displacement_along_one_axis_at_298_K_Å": {"Bi": 0.114, "Al": 0.109, "Se": 0.109}, "rms_displacement_along_one_axis_at_0_K_Å": {"Bi": 0.037, "Al": 0.053, "Se": 0.045}, "rms_displacement_by_axis_at_298_K_Å": {"Bi": {"c": 0.109, "perpendicular to c": 0.117}, "Al": {"c": 0.088, "perpendicular to c": 0.118}, "Se": {"c": 0.102, "perpendicular to c": 0.112}}}, "ground_state": {"method": "r²SCAN+rVV10", "program": "dft", "energy_above_hull_meV_per_atom": 0, "magnetic_order": "none"}, "notes_on_the_results": {"notes": ["The optical frequencies at Γ are without the shift of the longitudinal modes, which takes none above the highest.", "The zone's boundary is listed only where a wave doubles the cell. The softest mode there has 47% of its kinetic energy on Bi and 46% on Se, and moves the atoms mostly perpendicular to c. Bi moves furthest.", "The remaining notes are on the crystal's structure and ground state.", "The ground state's band edges weren't searched for again with spin–orbit coupling, so its gap with that may be too wide."]}, "run_times": {"this_property": ["r²SCAN+rVV10 single point, 35 runs: from 44 s (28 atoms, 32 k-points) to 19 min (56 atoms, 16 k-points) on 4 vCPUs, summing to 3.3 h.", "r²SCAN+rVV10 single point, 14 runs: from 26 s (28 atoms, 32 k-points) to 3.1 min (56 atoms, 16 k-points) on 16 vCPUs, summing to 18 min.", "r²SCAN+rVV10 single point, 4 runs: from 3 s (28 atoms, 32 k-points) to 5 s (56 atoms, 16 k-points) on one H100 GPU, summing to 18 s.", "r²SCAN DFPT permittivity and Born charges with their ground state (28 atoms, 36 k-points, further k-points of its own for the field's response): 85 s on 4 vCPUs (AMD EPYC 9R45).", "phonopy, phonon spectrum and thermal properties from given force constants (28 atoms): 3 s on 4 vCPUs (AMD EPYC).", "phonopy, phonon density of states from given force constants (28 atoms): 3 s on 4 vCPUs (AMD EPYC).", "phonopy, phonon dispersion from given force constants (28 atoms): 1 s on 4 vCPUs (AMD EPYC).", "Together these used 18 vCPU-hours and 18 s of an H100."]}}